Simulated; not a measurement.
{"formula": "V5S4", "space_group": "I4/m", "property": "dilute substitutional solute", "of": {"solute": "Al"}, "method": {"name": "r²SCAN supercell, relaxed in a fixed cell and corrected for its strain", "program": "dft", "known_error": "In pure non-magnetic metals, plain r²SCAN missed 22 measured heats of solution by 0.13 eV on average and up to 0.5, 32 changes of volume by 0.6 Å³ and up to 3.8, with transition metals' the worst, and 18 bindings with a vacancy by 0.07 eV and up to 0.2, and all three heats at saturation were 0.3 to 0.7 eV too high; no compound was checked; no magnet was checked in this functional."}, "notes": ["One atom of Al took the place of one of S or V in an antiferromagnetic supercell of 54 atoms that repeats every 9.6 Å, and the atoms were relaxed in the fixed cell. Each of three unlike sites was calculated.", "An element's sites are numbered in the order in which the structure lists them.", "The remaining notes are on the crystal's structure and ground state.", "r²SCAN can give a metal moments that are too large, or that the real one lacks, and can choose the wrong order."], "structure": {"cell": {"a": 9.061, "c": 3.248}, "sites": [["V", "2a", 0, 0, 0], ["V", "8h", 0.3017, 0.3799, 0], ["S", "8h", 0.0641, 0.2697, 0]], "relaxed_in": "r²SCAN", "starting_structure": "a measured one from the Crystallography Open Database"}, "values": {"replaces": "S", "heat_of_solution_from_its_element_eV": 0.66, "chemical_potential_of_the_replaced_atom_for_that_heat_from_its_element_eV": -2.64, "heat_of_solution_at_saturation_eV": 1.77, "change_of_volume_Å3_per_solute_atom": -2.1}, "ground_state": {"method": "r²SCAN", "program": "dft", "energy_above_hull_meV_per_atom": 96, "magnetic_order": "antiferromagnetic"}, "notes_on_the_results": {"notes": ["Its heat of solution on S is 0.66 eV, counted from fcc Al (space group Fm-3m). By these energies the host lies above a mixture of other phases, and so can't grow in equilibrium. The conditions that those would set stand in for its growth, with a chemical potential, counted from the element at 0 K, of −2.64 eV for S. The heat would be 1.41 eV on V1 and 1.62 eV on V2. At saturation the heat on S is 1.77 eV, with chemical potentials, counted from the elements at 0 K, of −1.11 eV for Al and −2.64 eV for S, in equilibrium with elemental V, solid VS from the Materials Project and solid V₃Al from our own calculations. That heat depends on how stable solid V₃Al really is, for which only a predicted structure was used. The higher the heat at saturation, the less dissolves. The host lies 96 meV per atom above its competing phases of other formulas, and is taken as level with them for the chemical potentials, which is a convention: setting them by the host and some of those phases could move a heat by many times that much.", "With the Al on S, relaxing moves the nearest atoms: 6 V by between 0.05 Å inwards and 0.13 Å outwards. The Al ends 0.34 Å off the site, and as nearest neighbours has 6 V at 2.46 to 2.76 Å. By the cell's stress and the host's bulk modulus, each atom of Al would shrink the crystal by 2.1 Å³, or 14% of a mean atom's volume. The Al itself has next to no moment. The cell has a net moment of 0.47 μB.", "On V1 the Al would change the volume by +4.0 Å³, and has 4 S at 2.57 Å and 8 V at 2.65 Å. On V2 it would change the volume by +7.9 Å³, and has 5 S at 2.35 to 2.45 Å and 2 V at 2.66 Å.", "No site between the atoms was calculated. Each cell was relaxed again after the Al had been pushed 0.3 Å off its place, so that no symmetry could hold it. That gained no more than 0.02 eV. A lower form may still have been missed. Zero-point motion and the entropy of vibrations are left out."]}, "run_times": {"this_property": ["Choice of a supercell: 3 s on 16 vCPUs (Intel Xeon).", "r²SCAN single point (18 atoms, 630 k-points, spin-polarised): 46 s on 16 vCPUs (AMD EPYC).", "r²SCAN single point, 5 runs (spin-polarised): from 61 s (18 atoms, 630 k-points) to 8.2 min (54 atoms, 210 k-points) on 16 vCPUs (AMD EPYC), summing to 22 min.", "r²SCAN relaxation in a fixed cell, 9 runs (54 atoms, 3×3×3 k-mesh, spin-polarised): from 76 s (5 steps) to 2.9 min (6 steps) on 16 vCPUs (AMD EPYC), summing to 20 min.", "Together these used 12 vCPU-hours.", "Its runs, timed or not, include those on the perfect crystal, but not any shared ones behind its elements' energies and its competing phases."]}}